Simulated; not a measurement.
{"material": "amorphous Y₀.₉Sc₀.₁O₁.₅ on 4H-SiC", "family": "amorphous insulators on GaN and silicon carbide", "design": {"channel": "4H-SiC", "host": "Y", "guest": "Sc", "share": 0.1, "nitrogen": 0}, "what": "one cell of amorphous Y₀.₉Sc₀.₁O₁.₅", "formula": "Sc4Y36O60", "method": "Quenched from the melt with the learned potential PET-MAD, which also gave the vibrations, and relaxed with its cell in r²SCAN (our DFT code). The gap with vibrations is from one snapshot, so its difference from the gap at rest is noisy. A gap is at Γ. It passes over one filled level for every 20 anions, and up to as many empty ones that are spread over fewer than ten atoms. The optical permittivity is from r²SCAN in VASP.", "check_against_measurements": {"summary": "Barriers for holes were compared with 18 photoemission values from three groups, mostly of simple oxides on GaN. A change of insulator within one group's values was 0.63 eV off, against 1.03 eV for predicting no change, but among the metal oxides alone it was hardly better than predicting no change. Barriers for electrons failed the same check (1.6 eV off, no better than no change), and oxynitrides, the interface's own dipole and the other properties are unchecked.", "properties": {"barrier for holes": {"bar": "missed, with an error in a change of 0.63 eV, where 0.5 was allowed and predicting no change gives 1.03", "least_change_taken_as_resolved": "0.65 eV"}}, "failed": {"barrier for electrons": "an error in a change of 1.63 eV, against a bar of 0.50 and 1.60 for predicting no change"}}, "known_limit": "Against 12 measured cases on GaN and SiC, ten of this method's conduction edges were within about 0.8 eV, as often high as low. MgO's was about 3 eV too low, and that of an oxide of Al and Ti 1.5 eV too high. So a change in the barrier for electrons between insulators was no better than predicting none.", "caveats": ["By our own rule, a cell is partly crystallised if its cations' strongest Bragg peak is over half a perfect crystal's. Glassy ones have 0.15 to 0.4 of it, and some lie between.", "The hybrid's gaps of these glasses can miss those of real films by about 2 eV either way. Silica's is 9.9 eV against a measured 8.9 (Afanas'ev and Stesmans, 2000), and MgO's barriers on GaN are 2.3 eV for holes and 0.1 for electrons, against a measured 1.2 and 2.8 (Supardan and colleagues, 2019)."], "quench_ps": 13.8, "partly_crystallised": true, "density_g_cm3": 4.734, "optical_permittivity_zz": 3.694, "gap_ev": {"r2scan": 4.069, "hse06": 5.055, "dielectric_dependent_pbe0": 5.972, "dielectric_dependent_pbe0_with_vibrations": 5.786}, "cations": {"Sc": {"anions_around": 5.5, "median_bond_angstrom": 2.074}, "Y": {"anions_around": 6.056, "median_bond_angstrom": 2.279}}, "largest_force_left_ev_angstrom": 0.013, "structure_from_learned_potential": {"lattice_angstrom": [[11.538, 0.0, 0.0], [0.0, 11.538, 0.0], [0.0, 0.0, 11.538]], "sites_fractional": [["Sc", 0.6865, 0.3355, 0.1333], ["Y", 0.2949, 0.8898, 0.2109], ["Sc", 0.081, 0.5266, 0.9119], ["Y", 0.145, 0.2961, 0.7674], ["Y", 0.4042, 0.4881, 0.8638], ["O", 0.1965, 0.0032, 0.3754], ["O", 0.9794, 0.177, 0.8325], ["Y", 0.8279, 0.9593, 0.4662], ["O", 0.7747, 0.421, 0.4894], ["O", 0.7661, 0.315, 0.7434], ["O", 0.7455, 0.1829, 0.2248], ["O", 0.5998, 0.4795, 0.2173], ["O", 0.4572, 0.3061, 0.9253], ["Y", 0.9043, 0.5371, 0.1337], ["O", 0.2458, 0.4346, 0.6201], ["O", 0.4005, 0.8229, 0.36], ["O", 0.4742, 0.1513, 0.3928], ["O", 0.7475, 0.1463, 0.5238], ["Y", 0.0079, 0.7066, 0.409], ["O", 0.6347, 0.7532, 0.8057], ["Y", 0.8754, 0.3253, 0.9129], ["O", 0.5257, 0.2565, 0.1624], ["Sc", 0.805, 0.0911, 0.0818], ["O", 0.0882, 0.4816, 0.2713], ["Y", 0.0833, 0.1154, 0.5168], ["O", 0.064, 0.6413, 0.0491], ["Y", 0.0864, 0.3096, 0.173], ["Y", 0.7799, 0.8185, 0.187], ["O", 0.1084, 0.2325, 0.3447], ["O", 0.1562, 0.7514, 0.5594], ["O", 0.6692, 0.8927, 0.5906], ["O", 0.6869, 0.9709, 0.1183], ["O", 0.2702, 0.2728, 0.1618], ["Y", 0.025, 0.0043, 0.2395], ["O", 0.9366, 0.0924, 0.3838], ["Y", 0.578, 0.0795, 0.2391], ["Y", 0.7675, 0.7434, 0.6642], ["Y", 0.4954, 0.6366, 0.1523], ["O", 0.3973, 0.9464, 0.8557], ["O", 0.3609, 0.5351, 0.2253], ["Y", 0.2889, 0.8019, 0.9048], ["O", 0.6562, 0.6474, 0.5115], ["O", 0.8686, 0.6435, 0.2876], ["O", 0.7682, 0.4538, 0.0115], ["O", 0.2258, 0.208, 0.6196], ["Y", 0.1826, 0.6039, 0.6705], ["Y", 0.7204, 0.5469, 0.3477], ["Y", 0.2954, 0.159, 0.3186], ["O", 0.9784, 0.1615, 0.1061], ["O", 0.5012, 0.4189, 0.7197], ["Y", 0.8361, 0.2563, 0.3898], ["O", 0.5254, 0.582, 0.9765], ["O", 0.1826, 0.9789, 0.6287], ["Y", 0.1966, 0.6179, 0.1882], ["O", 0.9893, 0.2889, 0.5545], ["O", 0.8151, 0.6948, 0.0385], ["O", 0.6565, 0.0779, 0.7585], ["O", 0.0647, 0.667, 0.8043], ["O", 0.9107, 0.8712, 0.3143], ["Y", 0.5716, 0.8031, 0.4321], ["Y", 0.569, 0.0802, 0.5374], ["Y", 0.699, 0.6083, 0.9098], ["O", 0.0089, 0.4104, 0.0285], ["O", 0.652, 0.9615, 0.3733], ["O", 0.5144, 0.4141, 0.472], ["O", 0.1544, 0.7655, 0.2918], ["Y", 0.8302, 0.1348, 0.7014], ["Y", 0.9657, 0.7884, 0.949], ["Y", 0.6306, 0.4813, 0.6023], ["Y", 0.4499, 0.3825, 0.2928], ["O", 0.2216, 0.4399, 0.8767], ["O", 0.7323, 0.2167, 0.9844], ["O", 0.8805, 0.8341, 0.792], ["O", 0.3294, 0.7466, 0.0875], ["O", 0.1729, 0.0029, 0.1174], ["O", 0.2318, 0.1595, 0.8834], ["O", 0.91, 0.7926, 0.5452], ["O", 0.3988, 0.0475, 0.1778], ["O", 0.465, 0.1914, 0.6613], ["Y", 0.1328, 0.3951, 0.4514], ["Y", 0.2791, 0.8768, 0.4976], ["Sc", 0.3855, 0.3334, 0.5728], ["Y", 0.3187, 0.0696, 0.7211], ["O", 0.9248, 0.9397, 0.0671], ["O", 0.325, 0.6595, 0.7913], ["O", 0.0011, 0.4231, 0.7919], ["O", 0.7685, 0.5607, 0.7288], ["O", 0.4338, 0.9433, 0.6016], ["O", 0.1193, 0.8939, 0.8759], ["Y", 0.5614, 0.9124, 0.761], ["Y", 0.5885, 0.2536, 0.8057], ["O", 0.8228, 0.3994, 0.2466], ["Y", 0.0809, 0.0618, 0.9607], ["Y", 0.0369, 0.8614, 0.6841], ["Y", 0.9025, 0.4458, 0.6325], ["Y", 0.3712, 0.1856, 0.0367], ["O", 0.3081, 0.3285, 0.4132], ["O", 0.033, 0.5449, 0.5312], ["O", 0.9481, 0.0188, 0.6128], ["O", 0.6298, 0.7194, 0.2656]]}, "structure_after_r2scan": {"lattice_angstrom": [[11.695, 0.25, -0.476], [0.25, 11.544, 0.107], [-0.476, 0.107, 11.302]], "sites_fractional": [["Sc", 0.6862, 0.3365, 0.1301], ["Y", 0.3034, 0.8906, 0.2162], ["Sc", 0.0707, 0.5313, 0.91], ["Y", 0.1352, 0.2897, 0.7781], ["Y", 0.3967, 0.4843, 0.8475], ["O", 0.2043, 0.0017, 0.398], ["O", 0.9808, 0.1767, 0.8274], ["Y", 0.829, 0.9581, 0.4605], ["O", 0.7725, 0.4126, 0.487], ["O", 0.7597, 0.3142, 0.7354], ["O", 0.7479, 0.1818, 0.223], ["O", 0.5923, 0.4659, 0.2154], ["O", 0.4362, 0.2929, 0.8989], ["Y", 0.9047, 0.5379, 0.1396], ["O", 0.2675, 0.453, 0.6137], ["O", 0.3954, 0.8205, 0.3794], ["O", 0.4828, 0.1477, 0.3789], ["O", 0.7461, 0.1379, 0.5093], ["Y", 0.0018, 0.7056, 0.4139], ["O", 0.6374, 0.7529, 0.7982], ["Y", 0.88, 0.3195, 0.9221], ["O", 0.5264, 0.2528, 0.1465], ["Sc", 0.8093, 0.0952, 0.0831], ["O", 0.0902, 0.4869, 0.2756], ["Y", 0.086, 0.1117, 0.5225], ["O", 0.0569, 0.6427, 0.052], ["Y", 0.0893, 0.3063, 0.1739], ["Y", 0.7599, 0.815, 0.1936], ["O", 0.1104, 0.2323, 0.3518], ["O", 0.1477, 0.7557, 0.559], ["O", 0.6645, 0.8968, 0.5803], ["O", 0.6921, 0.9766, 0.0989], ["O", 0.2742, 0.2712, 0.1652], ["Y", 0.0386, 0.9691, 0.2567], ["O", 0.9446, 0.0814, 0.3762], ["Y", 0.5861, 0.0773, 0.2292], ["Y", 0.7712, 0.746, 0.6671], ["Y", 0.4847, 0.622, 0.1412], ["O", 0.4109, 0.9536, 0.8662], ["O", 0.354, 0.5265, 0.213], ["Y", 0.2963, 0.8142, 0.902], ["O", 0.6646, 0.6432, 0.5093], ["O", 0.8581, 0.6399, 0.2919], ["O", 0.7674, 0.4506, 0.0135], ["O", 0.2143, 0.2192, 0.6261], ["Y", 0.1742, 0.6033, 0.6743], ["Y", 0.717, 0.5406, 0.3443], ["Y", 0.2942, 0.1499, 0.3222], ["O", 0.9647, 0.1902, 0.0754], ["O", 0.5154, 0.4271, 0.7225], ["Y", 0.8433, 0.2531, 0.39], ["O", 0.5196, 0.5742, 0.9652], ["O", 0.1925, 0.975, 0.6531], ["Y", 0.1914, 0.6236, 0.1954], ["O", 0.9861, 0.2873, 0.5538], ["O", 0.81, 0.6978, 0.0361], ["O", 0.661, 0.0815, 0.7502], ["O", 0.048, 0.6705, 0.7971], ["O", 0.9061, 0.8602, 0.3151], ["Y", 0.5763, 0.7976, 0.4249], ["Y", 0.5697, 0.0846, 0.5447], ["Y", 0.6916, 0.6027, 0.907], ["O", 0.0103, 0.4195, 0.0318], ["O", 0.6694, 0.9295, 0.3397], ["O", 0.5175, 0.4162, 0.469], ["O", 0.1416, 0.7848, 0.282], ["Y", 0.8318, 0.1337, 0.6979], ["Y", 0.9576, 0.7958, 0.9572], ["Y", 0.6423, 0.4747, 0.607], ["Y", 0.4465, 0.3678, 0.2867], ["O", 0.2117, 0.4554, 0.86], ["O", 0.7256, 0.2211, 0.9779], ["O", 0.8765, 0.8572, 0.7909], ["O", 0.3258, 0.7508, 0.0901], ["O", 0.1744, 0.0315, 0.1474], ["O", 0.2253, 0.1531, 0.8928], ["O", 0.9068, 0.7891, 0.5493], ["O", 0.4078, 0.0352, 0.171], ["O", 0.4668, 0.1997, 0.6545], ["Y", 0.1399, 0.3887, 0.4605], ["Y", 0.285, 0.8711, 0.5227], ["Sc", 0.4008, 0.3501, 0.5712], ["Y", 0.3283, 0.0845, 0.7276], ["O", 0.9407, 0.9529, 0.07], ["O", 0.318, 0.6719, 0.788], ["O", 0.9924, 0.4168, 0.7988], ["O", 0.7759, 0.5622, 0.7342], ["O", 0.4359, 0.9604, 0.6162], ["O", 0.1178, 0.889, 0.8942], ["Y", 0.5692, 0.9199, 0.7729], ["Y", 0.5943, 0.2541, 0.8116], ["O", 0.8241, 0.3978, 0.248], ["Y", 0.077, 0.0622, 0.9717], ["Y", 0.0376, 0.8622, 0.6938], ["Y", 0.9053, 0.4474, 0.6281], ["Y", 0.3705, 0.1843, 0.0354], ["O", 0.3132, 0.3212, 0.4137], ["O", 0.0337, 0.5391, 0.535], ["O", 0.9529, 0.02, 0.6115], ["O", 0.6156, 0.7092, 0.2534]]}, "run_times": ["r²SCAN and HSE06 on the channel's crystal in our DFT code (8 atoms): 8 s on 16 vCPUs (Intel Xeon).", "melt, quench and vibrations of the glass with PET-MAD, 6 runs (100 atoms): 819 to 1,998 s each on 4 vCPUs (AMD EPYC, Intel Xeon).", "r²SCAN relaxation of the glass in our DFT code, 6 runs (100 atoms): 170 to 833 s each on 16 vCPUs (AMD EPYC, Intel Xeon).", "levels of the glass in our DFT code, once with HSE06 and twice with dielectric-dependent PBE0, 6 runs (100 atoms): 193 to 390 s each on 16 vCPUs (AMD EPYC).", "melt and quench of the insulator on the channel with PET-MAD, 10 runs (275 atoms): 743 to 4,496 s each on 16 vCPUs (AMD EPYC, Intel Xeon).", "r²SCAN relaxation of the stack in our DFT code, 10 runs (371 atoms): 189 to 1,110 s each on 16 vCPUs (AMD EPYC, Intel Xeon)."]}